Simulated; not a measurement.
{"formula": "GaAs", "space_group": "F-43m", "property": "spin–orbit splittings at the band edges", "method": {"name": "r²SCAN with spin–orbit coupling", "program": "dft", "known_error": "In our tests on 11 semiconductors with no atom heavier than tellurium, r²SCAN's split-off energies were typically 5% under the measured ones (in Carrier and Wei, arXiv:cond-mat/0403409), while its gaps are usually too narrow, and its spin splittings have had only one test against measurement (Sakano et al., arXiv:1205.3005)."}, "notes": ["The bands, and so the gap, were made self-consistent with spin–orbit coupling, with no atom moved."], "values": {"r²SCAN_gap_without_the_coupling_eV": 0.96, "r²SCAN_gap_with_the_coupling_eV": 0.86, "valence_top_at": "Γ", "conduction_bottom_at": "Γ", "valence_split_off_energy_eV": 0.33, "valence_spin_splitting_meV": 0, "conduction_spin_splitting_meV": 0, "conduction_spin_splitting_coefficient_α_eV_Å": "under 0.05"}, "measured": ["The measured band gap is 1.52 eV, extrapolated to 0 K, taken here to be of the form with space group F-43m (quoted by Wei, thesis, 2011).", "A measured gap includes the effects of vibrations and of spin–orbit coupling, which usually narrow it, and an optical one is lower again by the exciton's binding. Where the gap is indirect, a value that isn't said to be direct or indirect may be the lowest direct gap.", "Measured: band gap 1.43 eV (zincblende).", "Measured: band gap 1.4 eV (zincblende).", "Measured: band gap 1.43 eV (bulk)."], "structure": {"cell": {"a": 5.666}, "sites": [["Ga", "4a", 0, 0, 0], ["As", "4c", 0.25, 0.25, 0.25]], "relaxed_in": "r²SCAN", "starting_structure": "a measured one from the Crystallography Open Database"}, "ground_state": {"method": "r²SCAN", "program": "dft", "energy_above_hull_meV_per_atom": 0, "magnetic_order": "none"}, "notes_on_the_results": {"notes": ["Without the coupling, the valence edge at Γ is a threefold level. With it, the edge there is fourfold, counting spins, and a twofold level lies 326 meV lower, which is the split-off energy.", "Without the coupling, the conduction edge isn't a threefold level that lies clear of the other bands, so it gets no split-off energy.", "Spins at the valence edge: the band's two branches lie within 1 meV of each other. At Γ the level is fourfold, or nearly, so no one Rashba coefficient describes it.", "Spins at the conduction edge: the band's two branches lie within 1 meV of each other. Near Γ they have no splitting that is linear in k, or one with a coefficient under 0.05 eV Å.", "The remaining notes are on the crystal's structure and ground state.", "At its size, the gap in r²SCAN is typically 20 to 40% too narrow, by our tests, and can be under half the real one."]}, "run_times": {"this_property": ["r²SCAN+SOC single point with band energies (2 atoms, 7×7×7 k-mesh, with a search for the band edges): 23 s on 4 vCPUs (Intel Xeon)."]}}